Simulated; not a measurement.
{"formula": "RbSeBr3", "space_group": "P1", "property": "band gap", "method": {"name": "HSE06, without phonons or spin–orbit coupling, but for the values that name the coupling", "program": "dft", "known_error": "In our tests on 150 semiconductors to which it gave 1 to 4 eV, HSE06 missed the measured gap by 0.3 eV on average, and was up to about 1 eV too narrow in ionic ones."}, "notes": ["HSE06's band edges were sought on its k-mesh, at points where the ground state's bands lie at or near their edges, and where its own levels pointed to a narrower gap. So a place that symmetry doesn't fix is usually taken from those bands, and is only rough.", "In our tests on 16 gaps under 4 eV, HSE06 with the coupling was 0.2 eV narrower than measured on average, and it can be 1 eV narrower in an ionic crystal.", "Coordinates of k are in the reciprocal axes of the conventional cell."], "caution": "The crystal's structure or ground state is in some doubt; see the notes after the results.", "structure": {"cell": {"a": 7.381, "b": 8.139, "c": 7.606, "alpha": 108.16, "beta": 109.83, "gamma": 114}, "sites": [["Rb", "1a", 0, 0, 0], ["Rb", "1a", 0.0755, 0.5759, 0.5234], ["Se", "1a", 0.5418, 0.3009, 0.8018], ["Se", "1a", 0.5439, 0.2173, 0.4517], ["Br", "1a", 0.0891, 0.0401, 0.5783], ["Br", "1a", 0.5148, 0.5968, 0.9279], ["Br", "1a", 0.5246, 0.5028, 0.4074], ["Br", "1a", 0.5554, 0.0455, 0.0907], ["Br", "1a", 0.5652, 0.9598, 0.5876], ["Br", "1a", 0.9988, 0.554, 1.0314]], "relaxed_in": "r²SCAN+rVV10", "starting_structure": "a calculated one from the Alexandria database"}, "values": {"band_gap_eV": 2.72, "gap_type": "indirect, but nearly direct", "valence_top_at": "near k = (0, 0.58, −0.33)", "conduction_bottom_at": "zone-boundary point k = (−0.5, 0.5, 0.5)", "least_direct_gap_eV": 2.74, "least_direct_gap_at": "near k = (0.08, 0.5, −0.35)", "band_gap_with_spin_orbit_eV": 2.66}, "ground_state": {"method": "r²SCAN+rVV10", "program": "dft", "energy_above_hull_meV_per_atom": 80, "band_gap_eV": 1.97, "magnetic_order": "none"}, "notes_on_the_results": {"notes": ["The gap with spin–orbit coupling is HSE06's, less the 0.06 eV that the coupling takes from the gap in r²SCAN on this structure.", "The remaining notes are on the crystal's structure and ground state.", "The crystal's relaxation moved far from the starting structure."]}, "run_times": {"this_property": ["HSE06 single point with band energies (10 atoms, 36 k-points, bands at 11 k-points): 18 s on 16 vCPUs (AMD EPYC).", "r²SCAN single point (10 atoms, 36 k-points): 17 s on 4 vCPUs (Intel Xeon).", "r²SCAN single point (10 atoms, 5×5×5 k-mesh): 18 s on 16 vCPUs (Intel Xeon).", "r²SCAN single point with band energies, 2 runs (10 atoms, 36 k-points): 11 s (bands at 126 k-points) and 11 s (bands at 52 k-points) on 16 vCPUs.", "r²SCAN single point with band energies (10 atoms, 36 k-points, bands at 15 k-points): 23 s on 4 vCPUs (Intel Xeon).", "r²SCAN+SOC single point with band energies (10 atoms, 36 k-points, with a search for the band edges over many further k-points): 58 s on 16 vCPUs (Intel Xeon).", "Together these used 34 vCPU-minutes.", "Of these, the runs added for a study of the band edges with spin–orbit coupling (methods run: r²SCAN, r²SCAN+SOC) used 29 vCPU-minutes.", "A calculation may also rest on runs that weren't added for it."]}}